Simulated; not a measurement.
{"material": "amorphous Sn₅₈In₃₁Ge₁₁ oxide", "nominal_atomic_percent": {"Ge": 3.87, "In": 10.9, "O": 64.85, "Sn": 20.39}, "how_its_cells_were_made": "The learned potential PET-MAD-S 1.6 cooled 6 melts of about 100 atoms (starting temperature 3500 to 4100 K) at 77 to 91 K/ps, with its pressure corrected to DFT's, to 45% of their starting temperature, and then to 300 K in a few ps. VASP, in r²SCAN+rVV10 without spin, then relaxed each glass's atoms and volume at 0 K. Springs kept the hot anions from pairing. So fast a quench leaves more disorder than a real glass has, and the composition may really crystallise or unmix.", "cell": "Number 2 of 6. One cell's values scatter about the glass's.", "atoms_in_the_cell": {"Ge": 4, "In": 12, "O": 66, "Sn": 20}, "structure": {"method": "A learned potential's quench, last relaxed in r²SCAN+rVV10 by our DFT code.", "cubic_cell_side_angstrom": 11.011, "positions_angstrom": {"Ge": [[6.93, 4.65, 10.59], [6.82, 5.67, 7.27], [5.53, 1.53, 1.56], [0.75, 4.19, 9.85]], "In": [[8.99, 10.34, 1.88], [9.94, 4.28, 5.78], [4.11, 9.69, 9.57], [8.87, 1.0, 6.62], [3.6, 5.88, 10.52], [3.31, 4.8, 5.72], [5.51, 5.12, 2.4], [4.07, 1.35, 6.95], [3.04, 2.89, 3.25], [6.51, 0.1, 4.35], [9.26, 2.1, 10.41], [2.97, 7.15, 3.24]], "O": [[2.17, 10.16, 5.91], [4.98, 7.19, 2.9], [7.15, 9.88, 2.75], [7.28, 6.68, 2.04], [10.5, 0.25, 3.04], [5.33, 5.13, 0.27], [10.89, 0.31, 5.97], [8.36, 6.66, 8.04], [8.12, 5.98, 10.58], [5.47, 5.14, 6.16], [9.5, 8.44, 2.5], [0.99, 6.69, 3.52], [4.04, 8.83, 7.59], [10.99, 5.04, 8.5], [6.98, 1.48, 2.65], [6.11, 1.17, 10.99], [0.1, 7.23, 0.74], [2.3, 7.14, 9.53], [0.77, 10.43, 0.26], [3.63, 4.95, 3.67], [1.89, 1.51, 1.87], [9.53, 2.33, 1.49], [8.17, 7.58, 4.77], [7.27, 3.99, 1.23], [3.25, 7.44, 5.41], [10.52, 8.25, 9.46], [3.04, 8.99, 0.38], [7.87, 4.4, 6.55], [6.8, 4.18, 3.85], [7.4, 9.27, 8.54], [8.21, 0.9, 8.64], [7.57, 3.2, 9.74], [9.77, 5.75, 2.63], [1.51, 1.54, 4.38], [6.25, 5.45, 8.97], [1.01, 7.69, 7.18], [9.71, 3.02, 4.04], [5.06, 0.2, 8.45], [5.89, 8.94, 4.97], [5.64, 2.64, 7.56], [4.16, 2.81, 5.29], [1.86, 9.76, 8.82], [7.35, 1.81, 5.34], [9.06, 0.09, 10.99], [6.25, 7.37, 7.13], [4.51, 0.24, 2.16], [10.63, 10.94, 8.56], [10.2, 6.25, 5.89], [4.69, 3.01, 1.99], [2.44, 4.16, 10.11], [1.17, 3.84, 2.77], [3.15, 0.58, 10.48], [7.96, 10.39, 5.75], [2.6, 6.17, 1.35], [5.12, 7.86, 10.06], [10.12, 2.61, 6.98], [8.24, 8.52, 10.91], [0.25, 2.38, 9.78], [9.63, 8.8, 7.24], [2.13, 1.49, 7.76], [2.33, 9.62, 3.04], [4.63, 0.15, 5.35], [10.98, 8.95, 4.96], [10.84, 4.56, 0.28], [1.25, 3.95, 5.78], [3.18, 5.35, 7.66]], "Sn": [[2.7, 10.76, 1.34], [6.38, 1.57, 9.08], [0.92, 2.08, 6.29], [6.22, 3.39, 5.65], [2.88, 7.23, 7.58], [0.96, 10.48, 4.22], [9.04, 7.0, 1.1], [0.5, 9.65, 7.08], [4.02, 9.28, 5.64], [0.72, 5.55, 1.81], [10.34, 6.84, 7.91], [7.7, 8.6, 6.51], [6.73, 8.02, 3.35], [8.15, 3.18, 2.77], [10.17, 7.33, 4.12], [1.2, 8.5, 10.59], [1.34, 0.61, 9.58], [6.97, 7.49, 9.52], [0.13, 2.15, 2.7], [9.12, 9.82, 9.44]]}}, "density": {"method": "The volume that VASP's r²SCAN+rVV10 gave after the learned potential's quench.", "known_error": "It was 4% from the measured density (root mean square) in 45 oxide glasses and dense films.", "g_per_cm3": 6.34}, "thermal_conductivity": {"method": "Calculated by the harmonic theory of Allen and Feldman, in r²SCAN+rVV10 without spin, by our plane-wave PAW DFT code. That relaxed the cell's atoms again at its volume, to 0.003 eV/Å, and found its force constants by perturbation theory, at 500 eV and Γ. They were interpolated to 4×4×4 wavevectors, with the long-ranged forces of the Born charges. A mode's diffusivity sums its couplings to the others by the heat flux, and we gave that sum's delta function a Gaussian's standard deviation of 1 meV, which is four spacings of the lower half of the modes. The modes have Bose–Einstein statistics, and the structure is frozen at every temperature. Anharmonicity, the long free paths of sound waves, any electrons' heat and a film's interfaces are left out.", "known_error": "It usually reads low, and it failed its check on films. For about 55 bulk oxide glasses at room temperature, it gave a median 0.8 of the measured value, and 0.65 to 1.1 for eight in ten. About a quarter of those were measured as diffusivities, which we multiplied by our own heat capacities. For 19 oxide and nitride films the median was 0.8 too, but that range was 0.5 to 1.6, and it predicted the changes between one laboratory's films no better than assuming none. In–Zn and In–Ga–Zn oxides read 0.45 to 0.75, and no oxide of Hf or Zr could be checked. Other temperatures are nearly unchecked, and the cold values can be much lower still, as Si₃N₄'s was at 100 K.", "at_300_k_w_per_m_k": 0.729, "along_x_y_and_z_at_300_k_w_per_m_k": [0.715, 0.737, 0.734], "by_temperature_w_per_m_k": {"100 K": 0.411, "150 K": 0.537, "200 K": 0.625, "250 K": 0.686, "300 K": 0.729, "400 K": 0.782, "500 K": 0.811, "600 K": 0.829}}, "dielectric_response": {"method": "Perturbation theory in r²SCAN+rVV10 by our DFT code, on a shifted 2×2×2 mesh, with the ions' part from the harmonic modes at Γ. One soft mode can dominate that part in a cell.", "known_error": "These weren't themselves checked against measurements. In 356 oxide cells both constants were a median 2% above those of a method in VASP, whose static constant erred by about 25% against measured oxides. That one was 1.6 to 1.8 times too high for five of nine films with much La or Zr, and only 0.4 to 0.6 of the four highest measured constants, those of Nb₂O₅, SrTa₂O₆, LaLuO₃ and a bismuth borate.", "electronic_dielectric_constant": 4.16, "static_dielectric_constant": 14.5, "mean_born_charges_e": {"Ge": 3.64, "In": 3.4, "O": -2.05, "Sn": 3.99}}, "run_times": ["r²SCAN+rVV10 relaxation, perturbation theory with a field and Allen–Feldman sums in our DFT code (102 atoms): 681 s on 16 vCPUs (AMD EPYC)."]}